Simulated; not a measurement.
{"formula": "Fe2BP3O12", "space_group": "P6_3/m", "property": "electronic permittivity and Born charges", "method": {"name": "HSE06 perturbation theory, with the ions held, on the structure from r²SCAN+U (U = 2.5 eV on Fe), in its magnetic order", "program": "dft", "known_error": "In our tests of HSE06 on 15 magnetic insulators, beside four in which it gave no value or didn't finish, the electronic permittivity was typically 6% from the measured one, and no crystal's mean error was much over 10%, except in two compounds of Eu, whose values were 20 and 51% too high."}, "notes": ["The indices and the reflectance, at normal incidence, hold well below the gap and above the vibrations, and the polarisability is by Clausius and Mossotti's relation. A single permittivity is a mean over directions, and the single index and the reflectance follow from the mean electronic permittivity. The principal indices are listed lowest first, and the birefringence is their spread.", "Tensors have x along a and y in the plane of a and b, and a Born tensor is that of the atom at its site's listed position, with a row for each direction of the field. An element's sites are numbered in the structure's order.", "The structure's stability wasn't tested in HSE06.", "The remaining notes are on the crystal's structure and ground state.", "In our tests on oxides, the gap in r²SCAN with a U missed measured ones by 0.5 eV on average, and was about as often too wide as too narrow.", "r²SCAN+U can choose the wrong magnetic order, or give one to a crystal that really has none."], "values": {"electronic_permittivity": 3.09, "refractive_index": 1.76, "principal_refractive_indices": [1.752, 1.752, 1.769], "birefringence": 0.016, "reflectance_below_the_gap": 0.076, "electronic_polarisability_Å3_per_formula_unit": 20.4, "electronic_permittivity_tensor": [[3.07, 0, 0], [0, 3.07, 0], [0, 0, 3.13]], "born_charges_e": [{"site": "Fe", "mean": 3.8, "tensor": [[3.58, -0.26, 0], [0.26, 3.58, 0], [0, 0, 4.24]]}, {"site": "B", "mean": 2.59, "tensor": [[3.43, -0.81, 0], [0.81, 3.43, 0], [0, 0, 0.9]]}, {"site": "P", "mean": 4.18, "tensor": [[3.86, 0.73, 0], [-0.58, 4.73, 0], [0, 0, 3.95]]}, {"site": "O1", "mean": -1.83, "tensor": [[-2.04, 1.16, 0], [0.98, -2.66, 0], [0, 0, -0.8]]}, {"site": "O2", "mean": -2.02, "tensor": [[-1.77, -1.22, 0], [-0.9, -2.41, 0], [0, 0, -1.86]]}, {"site": "O3", "mean": -1.86, "tensor": [[-2.29, -0.11, 1.16], [0.03, -1.09, 0.06], [1.04, 0.1, -2.21]]}]}, "structure": {"cell": {"a": 8.037, "c": 7.44}, "sites": [["Fe", "4f", "1/3", "2/3", 0.0485], ["B", "2a", 0, 0, 0.25], ["P", "6h", 0.3601, 0.0452, 0.25], ["O", "6h", 0.0577, 0.1903, 0.25], ["O", "6h", 0.1251, 0.5219, 0.25], ["O", "12i", 0.1629, 0.7298, 0.5798]], "relaxed_in": "r²SCAN+U (U = 2.5 eV on Fe)", "starting_structure": "a measured one from the Crystallography Open Database"}, "ground_state": {"method": "r²SCAN+U", "program": "dft", "energy_above_hull_meV_per_atom": 0, "magnetic_order": "antiferromagnetic"}, "run_times": {"this_property": ["HSE06 single point (36 atoms, 2×2×2 k-mesh, spin-polarised): 28 s on 16 vCPUs (AMD EPYC).", "HSE06 DFPT permittivity and Born charges with their ground state (36 atoms, 2×2×2 k-mesh, spin-polarised): 8.6 min on 32 vCPUs (AMD EPYC).", "Together these used 4.7 vCPU-hours."]}}